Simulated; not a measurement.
{"film": "amorphous In–Ga–Zn oxide (In:Ga:Zn = 5:1:6)", "defect": "an oxygen vacancy", "method": "Plane-wave PAW DFT in VASP 6.6.1, with the potentials In_d, Ga_d_GW, Zn, O and H, at 450 eV, in a periodic amorphous cell of about 72 metal atoms, made self-consistent at the one k-point (¼, ¼, ¼). Each run begins with a rough one in PBEsol, which in a charged cell gives a BRMIX warning, as it starts from neutral atoms. Every run is a single point at a structure that r²SCAN relaxed in our DFT code, in a cell that a learned potential had quenched. A defect's structure is a minimum from a search about one site. It needn't be the lowest there, nor its charge the stable one. The cell has one defect for about 100 O, and a uniform background cancels any charge. Its O are matched to the perfect film's by the least movement, which also names any vacant site, and a distance from the defect is from the nearest of that site and its H. r²SCAN and LAK are meta-GGAs, and HSE06 is a screened hybrid. A shift is a core electron's binding energy, as XPS sees it, less its element's mean in the perfect cell. An initial-state shift has no hole, and is that of the depth of r²SCAN's 1s level, for the metals too. A shift with the hole comes from the cost in total energy of taking an electron from one atom's O 1s, In 3d, Ga 2p or Zn 2p shell and out of the cell, while the valence electrons relax, without spin, and the atoms and the other core electrons are held. That cost less the 1s level's depth is set against its mean over eight O, or two atoms of that metal, drawn at random from the perfect cell, and the difference is added to the initial-state shift. A defect's cell is aligned with the perfect one on the levels of the half of the atoms that lie furthest from the defect. The atoms described are any hydroxyl's O, the nearest metal to any H on metal and, where electrons are trapped, the nearby metal or pair of metals whose spheres gain most s electrons in r²SCAN. Beside an H, those must also match the metals that hold the electrons in our DFT code. If that leaves no O or no metal, the most changed one is added, which is that within 4 Å whose 1s level the defect moves most, up or down. In, Ga and Zn count as bonded to O within 2.65, 2.35 and 2.5 Å, and to H within 2.45, 2.2 and 2.25, and H to O within 1.3.", "film's_making": "The film is modelled by 7 cubic, periodic and stoichiometric cells of 162 atoms, with no surface and no hydrogen of their own. A learned potential cooled each from a melt, at 10 K/ps from 1,900 to 700 K, at no pressure. 1 more of this film's cells was dropped for beginning to crystallise. r²SCAN relaxed the cells to zero pressure, though a cube keeps a shear stress of about 1 GPa, and aged them: it put a vacancy (neutral, and +2) or a proton at each O, or a hydride beside each metal atom, relaxed, undid that and relaxed again, and kept any form that was over 0.04 eV lower with no O–O or metal–metal bond. A wider search can still find lower ones. A sputtered or ALD film isn't made so, and its structure may differ.", "known_errors": "An initial-state shift can have the wrong sign beside a defect: in our first 450 or so defects, r²SCAN's hole added 0.4 to 1.0 eV at a hydroxyl, and took 0.3 to 1.0 eV from a metal with trapped electrons, 0.2 ± 0.1 from a hydride's metal and 0.1 ± 0.2 from an O beside a vacancy. Beside a charged defect that was alone, with no free carriers, the shifts would be roughly 0.2 eV higher for each positive charge and lower for each negative one, which can be 100% of them, and that isn't added. The few drawn atoms leave the zero of the shifts with a hole unsure by about 0.04 eV, or 8% of a shift of 0.5 eV. In five defects' cells, a cutoff of 600 eV or four k-points moved r²SCAN's shifts by at most 0.01 eV, or 2% of their mean size. Between gases, such shifts were within about 5% of those of PySCF with all electrons, though each metal had only two or three gases. No larger cell was tried, and no second code has repeated a film.", "lab_check": "Against hydroxyls' measured O 1s shifts in eight crystalline hydroxides and oxyhydroxides, r²SCAN's were 14% (0.16 eV) off on average, mostly too small, which passes our bar of 25%. LAK's and HSE06's were 12% off. In amorphous InGaZnO₄, ZnGa₂O₄ and ZnAl₂O₄, seven separations of O 1s from a metal's line, less the same in that metal's own oxide, were 92% (0.23 eV) off in r²SCAN, which misses that bar, though the sources themselves scatter by 0.1 to 0.3 eV. The shifts of metal–metal bonds in GaSe and InSe had the right sign and were 33% too small, but are too few for a test. No shift at a vacancy or a hydride was checked.", "series": "XPS shifts: oxygen vacancies in amorphous In–Ga–Zn oxide (In:Ga:Zn = 5:1:6)", "cell": {"name": "cell 6, site 133", "atoms_with_no_defect": "In30 Ga6 Zn36 O90", "side_Å": 12.75, "film's_density_g/cm³": 6.14}, "charge": "+2", "metals_about_the_vacant_site_in_the_perfect_film": "In3", "atoms_within_4_Å_of_the_defect_or_described_below,_by_their_numbers_in_this_cell,_xyz_in_Å": "the vacant site: 0.00 0.00 0.00; In 20: -0.59 0.40 2.02; O 136: -0.44 2.16 0.57; In 28: 0.21 -2.32 -0.04; In 3: 1.59 1.79 0.10; O 114: 0.89 -1.39 -1.89; O 127: -1.67 -1.76 -0.69; O 87: 1.50 0.90 2.06; O 75: 0.84 2.03 -1.93; O 72: 2.93 0.19 -0.21; In 16: -1.27 2.34 -1.32; O 133: -2.57 0.42 1.54; O 76: -2.20 0.57 -2.01; In 6: -1.03 -1.08 -2.79; O 110: 1.76 -2.34 1.38; In 9: -3.28 -0.32 -0.31; Zn 38: 1.48 0.39 -2.97; O 108: -0.14 -1.23 3.33; In 4: 3.27 -0.49 1.74; O 119: -1.06 -3.51 1.49", "about_this_form": ["A wider search in r²SCAN has since found a lower form at this site and charge."], "atoms": [{"line": "O 1s of atom 87", "is": "the most changed O within 4 Å", "neighbours_(and_how_many_O_each_metal_has)": "In at 2.16 Å (5 O), In at 2.16 Å (5 O), In at 2.26 Å (5 O), In at 2.27 Å (6 O)", "from_the_defect_Å": 2.71, "in_the_perfect_film": "In at 2.16 Å (5 O), In at 2.19 Å (6 O), In at 2.25 Å (6 O), In at 2.26 Å (6 O)", "moved_from_there_Å": 0.16, "initial-state_shift_in_r²SCAN_eV": 0.49, "of_which_the_change_from_the_perfect_film_eV": 0.7, "shift_with_the_hole_eV": {"r²SCAN": 0.28, "LAK": 0.31, "HSE06": 0.34}}, {"line": "In 3d of atom 20", "is": "the most changed metal within 4 Å", "neighbours": "O at 2.04, 2.09, 2.14, 2.16 and 2.29 Å; nearest metal In at 3.07 Å", "from_the_defect_Å": 2.15, "in_the_perfect_film": "O at 2.07, 2.09, 2.11, 2.15, 2.26 and 2.58 Å; nearest metal In at 3.03 Å", "moved_from_there_Å": 0.08, "initial-state_shift_in_r²SCAN_eV": 0.27, "of_which_the_change_from_the_perfect_film_eV": 0.84, "shift_with_the_hole_eV": {"r²SCAN": 0.18, "LAK": 0.18, "HSE06": 0.24}}], "other_atoms_within_4_Å": {"columns": "the atom (and its neighbours), its distance from the defect in Å, its initial-state shift in r²SCAN, and the change in that from the perfect film, in eV", "rows": ["O 136 (In4) 2.27 0.56 0.69", "In 28 (5 O, was 6 O) 2.33 0.33 0.56", "In 3 (5 O, was 6 O) 2.40 0.40 0.77", "O 114 (In3Zn) 2.51 0.15 0.22", "O 127 (In3Zn) 2.52 0.20 0.52", "O 75 (In3Zn) 2.93 0.77 0.35", "O 72 (In2Ga) 2.94 0.36 0.27", "In 16 (6 O, was 5 O) 2.97 0.21 -0.17", "O 133 (In3) 3.03 -0.21 0.38", "O 76 (In3Ga) 3.04 0.17 -0.23", "In 6 (6 O, was 5 O) 3.17 0.21 -0.01", "O 110 (In2Zn2) 3.24 0.40 0.37", "In 9 (6 O) 3.31 0.04 0.02", "Zn 38 (4 O) 3.34 0.13 0.04", "O 108 (InZn3) 3.55 0.50 0.31", "In 4 (6 O) 3.73 0.07 0.17", "O 119 (In2Zn2) 3.95 0.00 0.27"]}, "initial-state_shifts_in_r²SCAN_of_the_cell's_89_O": {"mean_change_from_the_perfect_film_of_the_11_within_4_Å_eV": 0.35, "greatest_eV": {"here": 0.88, "at_the_same_sites_in_the_perfect_film": 0.93}, "number_over_+0.8_eV": {"here": 1, "at_the_same_sites_in_the_perfect_film": 1}}, "rough_addition_to_the_shifts_beside_the_defect_if_it_were_alone,_with_no_background_or_free_carriers,_as_a_point_charge_in_the_film's_calculated_static_permittivity_eV": 0.39, "mean_seconds_for_one_hole_on_16_vCPUs,_with_the_last_two_starting_from_r²SCAN's_orbitals": {"the start in PBEsol": 246, "r²SCAN": 442, "LAK": 550, "HSE06": 2984}, "run_times": ["r²SCAN ground state, with core levels and field gradients, in VASP, 2 runs (161 to 162 atoms): 634 to 869 s each on 16 vCPUs (AMD EPYC, Intel Xeon).", "single points with a core hole in r²SCAN, then LAK, then HSE06, in VASP, 2 runs (161 atoms): 3,616 to 4,831 s each on 16 vCPUs (AMD EPYC).", "LAK ground state, with core levels and field gradients, in VASP (161 atoms): 962 s on 16 vCPUs (AMD EPYC).", "HSE06 ground state, with core levels and field gradients, in VASP (161 atoms): 2,684 s on 16 vCPUs (AMD EPYC)."]}